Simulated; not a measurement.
{"formula": "NiSi2", "space_group": "Cmce", "property": "relaxed structure and formation energy", "method": {"name": "r²SCAN", "program": "dft", "known_error": "On alloys and other crystals with few anions or none in our tests, it missed measured formation enthalpies by 0.05 eV per atom and volumes by 1.5% on average. Its competing phases and elements may have used one too. Put on one zero, their energies agreed within 0.13 meV per atom in nine of ten, but about one magnetic run in fifty ended in another state."}, "notes": ["A learned potential took the relaxation's first steps, and DFT finished it. No distortion of lower symmetry was looked for, except any that an order of spins or orbitals brings, so the crystal may be unstable against one.", "The hull is built from a list of measured and predicted phases of these elements, in the same method. Most of those were relaxed by a learned potential and then loosely by DFT, which in a few left the potential's cell as it was.", "In our tests the cohesive energies of 22 transition metals missed by 0.4 eV per atom on average, and a compound carries its elements' errors in proportion.", "The states at the Fermi level are averaged over about 0.1 eV.", "A label such as Si1 counts that element's sites, in the structure's order.", "The formation energy is relative to ferromagnetic fcc Ni and diamond Si."], "values": {"formation_energy_eV_per_atom": -0.275, "energy_above_hull_meV_per_atom": 76, "cohesive_energy_eV_per_atom": 4.94, "band_gap_eV": 0.0, "states_at_fermi_level_per_eV_per_atom": 0.31, "unenhanced_sommerfeld_coefficient_mJ_per_K2_per_mol_of_atoms": 0.73, "density_g_per_cm3": 5.03, "volume_Å3_per_atom": 12.63, "magnetic_order": "none", "dimensions_of_bonding": 3, "is_polar": false, "nearest_neighbours_Å": {"Ni–Si": 2.32}, "neighbours": {"Ni": "8 Si at 2.32 to 2.41 Å and 1 Ni at 2.44 Å", "Si1": "4 Ni (2 at 2.32 and 2 at 2.36 Å) and 6 Si (2 at 2.63 and 4 at 2.74 Å)", "Si2": "4 Ni (2 at 2.40 and 2 at 2.41 Å) and 3 Si (1 at 2.40 and 2 at 2.63 Å)"}, "lowest_mixture_of_other_formulas": [{"formula": "Ni2Si3", "space_group": "P6_3/mmc", "share_of_atoms": 0.833, "formation_energy_eV_per_atom": -0.385, "structure_is_by_analogy": true}, {"formula": "Si", "share_of_atoms": 0.167}], "energy_above_that_mixture_meV_per_atom": 46}, "measured": ["Measured on NiSi2 (C1 (CaF2 type), Fm-3m): density 4.84 g/cm³.", "Measured on NiSi2 (Fm-3m): density 4.8 g/cm³ (300 K).", "Measured on NiSi2 (Fm-3m): formation enthalpy -86.5 kJ/mol (298 K).", "Measured on NiSi2 (Fm-3m): formation enthalpy -92.9 kJ/mol (298 K).", "Measured on Si2Ni (Fm-3m): volume 13.17 Å³/atom (diffraction)."], "structure": {"cell": {"a": 10.132, "b": 5.471, "c": 5.469}, "sites": [["Ni", "8d", 0.1206, 0, 0], ["Si", "8e", 0.25, 0.2435, 0.25], ["Si", "8f", 0, 0.1545, 0.344]], "relaxed_in": "r²SCAN", "before_relaxation": {"source": "a calculated one from the Alexandria database", "space_group": "Cmce", "cell": {"a": 10.262, "b": 5.524, "c": 5.509}, "sites": [["Ni", "8d", 0.1199, 0, 0], ["Si", "8e", 0.25, 0.2454, 0.25], ["Si", "8f", 0, 0.1534, 0.345]]}}, "notes_on_the_results": {"notes": ["The crystal lies 76 meV per atom above another structure of this formula, a measured one (COD 1537763) in space group Fm-3m. That structure has a formation energy of −0.351 eV per atom and 13.0 Å³ per atom, and is listed with 3 atoms in its primitive cell. On its own mesh of k-points, that structure's gap is zero in r²SCAN.", "No lower state came from starting with parallel spins."]}, "run_times": {"relaxation_and_ground_state": ["The learned potential PET-OMat, first guess at the structure, which DFT may not use (12 atoms): 13 s on 4 vCPUs (AMD EPYC).", "r²SCAN single point, 4 runs (12 atoms): from 7 s (200 k-points, light settings) to 12 s (200 k-points, spin-polarised, light settings) on 4 vCPUs (AMD EPYC), summing to 40 s.", "r²SCAN single point (12 atoms, 640 k-points): 8 s on 16 vCPUs (AMD EPYC).", "r²SCAN relaxation, 2 runs (12 atoms, 5 steps): 7 s (256 k-points) and 13 s (640 k-points) on 16 vCPUs (AMD EPYC).", "r²SCAN single point with band energies (12 atoms, 300 k-points, bands at 252 k-points): 11 s on 16 vCPUs (AMD EPYC).", "Together these used 14 vCPU-minutes."]}}